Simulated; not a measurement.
{"formula": "Sr2SnO4", "space_group": "Pbam", "property": "infrared spectrum", "method": {"name": "r²SCAN, from the harmonic vibrations at Γ and the Born charges", "program": "dft", "known_error": "In our tests of r²SCAN on 200 measured infrared and Raman lines of 41 crystals, half of the frequencies were within 1.6% and nine in ten within 7%, soft ones worst, but no intensity was compared with a measurement."}, "notes": ["By symmetry, the optical modes are 6Ag + 6B1g + 3B2g + 3B3g, seen in Raman spectra alone; 3B1u + 7B2u + 7B3u, seen in infrared spectra alone; and 4Au, seen in neither.", "Only a few kinds of bond are examined in naming a mode's motion, so it may also stretch others.", "The lines are at their harmonic, transverse frequencies. Stability away from Γ wasn't calculated. Intensities are areas, averaged over directions and for a mole of the formula as it's written. A relative one has the largest as 100, and is null where symmetry forbids the line. Brackets give the direction of the field that is absorbed. Only the main shares of the kinetic energy are given.", "The values leave out spin–orbit coupling.", "The remaining notes are on the crystal's structure and ground state.", "The gap in r²SCAN is typically 20 to 30% too narrow, by our tests."], "values": {"infrared_active_lines": 17, "strongest_line_cm-1": 281, "its_intensity_km_per_mol": 1498, "total_intensity_km_per_mol": 4253, "highest_polar_longitudinal_frequency_cm-1": 633, "lines": [{"frequency_cm-1": 92, "symmetry": "B2g", "relative_intensity": null, "raman_active": true, "kinetic_energy": "Sr 92%"}, {"frequency_cm-1": 96, "symmetry": "Au", "relative_intensity": null, "raman_active": false, "kinetic_energy": "Sn 90%"}, {"frequency_cm-1": 100, "symmetry": "Ag", "relative_intensity": null, "raman_active": true, "kinetic_energy": "Sr 87%"}, {"frequency_cm-1": 107, "symmetry": "B2u (∥ b)", "relative_intensity": 2, "raman_active": false, "kinetic_energy": "Sn 61%, O 21%, Sr 19%"}, {"frequency_cm-1": 113, "symmetry": "B3u (∥ a)", "relative_intensity": 0, "raman_active": false, "kinetic_energy": "Sr 81%, Sn 17%"}, {"frequency_cm-1": 124, "symmetry": "B1u (∥ c)", "relative_intensity": 1, "raman_active": false, "kinetic_energy": "Sn 58%, Sr 39%"}, {"frequency_cm-1": 124, "symmetry": "B3g", "relative_intensity": null, "raman_active": true, "kinetic_energy": "Sr 100%"}, {"frequency_cm-1": 126, "symmetry": "Au", "relative_intensity": null, "raman_active": false, "kinetic_energy": "Sr 99%"}, {"frequency_cm-1": 148, "symmetry": "B3u (∥ a)", "relative_intensity": 2, "raman_active": false, "kinetic_energy": "Sn 64%, O 24%"}, {"frequency_cm-1": 157, "symmetry": "Ag", "relative_intensity": null, "raman_active": true, "kinetic_energy": "Sr 96%"}, {"frequency_cm-1": 159, "symmetry": "B1g", "relative_intensity": null, "raman_active": true, "kinetic_energy": "Sr 91%"}, {"frequency_cm-1": 178, "symmetry": "B2u (∥ b)", "relative_intensity": 12, "raman_active": false, "kinetic_energy": "Sr 45%, Sn 40%"}, {"frequency_cm-1": 190, "symmetry": "B3u (∥ a)", "relative_intensity": 11, "raman_active": false, "kinetic_energy": "Sr 52%, Sn 37%"}, {"frequency_cm-1": 220, "symmetry": "B1g", "relative_intensity": null, "raman_active": true, "kinetic_energy": "Sr 99%"}, {"frequency_cm-1": 231, "symmetry": "B2u (∥ b)", "relative_intensity": 5, "raman_active": false, "kinetic_energy": "Sr 81%"}, {"frequency_cm-1": 248, "symmetry": "Ag", "relative_intensity": null, "raman_active": true, "kinetic_energy": "O 87%"}, {"frequency_cm-1": 263, "symmetry": "B1g", "relative_intensity": null, "raman_active": true, "kinetic_energy": "O 94%"}, {"frequency_cm-1": 273, "symmetry": "B3g", "relative_intensity": null, "raman_active": true, "kinetic_energy": "O 100%", "motion": "stretches Sn–O"}, {"frequency_cm-1": 274, "symmetry": "B2g", "relative_intensity": null, "raman_active": true, "kinetic_energy": "O 100%", "motion": "stretches Sn–O"}, {"frequency_cm-1": 281, "symmetry": "B1u (∥ c)", "relative_intensity": 100, "raman_active": false, "kinetic_energy": "O 83%", "motion": "stretches Sn–O"}, {"frequency_cm-1": 283, "symmetry": "Au", "relative_intensity": null, "raman_active": false, "kinetic_energy": "O 91%", "motion": "stretches Sn–O"}, {"frequency_cm-1": 349, "symmetry": "B3u (∥ a)", "relative_intensity": 10, "raman_active": false, "kinetic_energy": "O 96%"}, {"frequency_cm-1": 349, "symmetry": "B2u (∥ b)", "relative_intensity": 20, "raman_active": false, "kinetic_energy": "O 64%, Sn 30%"}, {"frequency_cm-1": 361, "symmetry": "B3u (∥ a)", "relative_intensity": 56, "raman_active": false, "kinetic_energy": "O 74%, Sn 26%"}, {"frequency_cm-1": 363, "symmetry": "B2g", "relative_intensity": null, "raman_active": true, "kinetic_energy": "O 92%"}, {"frequency_cm-1": 364, "symmetry": "B3g", "relative_intensity": null, "raman_active": true, "kinetic_energy": "O 100%"}, {"frequency_cm-1": 374, "symmetry": "Ag", "relative_intensity": null, "raman_active": true, "kinetic_energy": "O 97%"}, {"frequency_cm-1": 381, "symmetry": "B2u (∥ b)", "relative_intensity": 20, "raman_active": false, "kinetic_energy": "O 81%, Sn 18%", "motion": "stretches Sn–O"}, {"frequency_cm-1": 384, "symmetry": "Au", "relative_intensity": null, "raman_active": false, "kinetic_energy": "O 100%"}, {"frequency_cm-1": 385, "symmetry": "B1u (∥ c)", "relative_intensity": 5, "raman_active": false, "kinetic_energy": "O 96%"}, {"frequency_cm-1": 436, "symmetry": "B3u (∥ a)", "relative_intensity": 12, "raman_active": false, "kinetic_energy": "O 92%"}, {"frequency_cm-1": 441, "symmetry": "Ag", "relative_intensity": null, "raman_active": true, "kinetic_energy": "O 100%", "motion": "stretches Sn–O"}, {"frequency_cm-1": 445, "symmetry": "B1g", "relative_intensity": null, "raman_active": true, "kinetic_energy": "O 99%"}, {"frequency_cm-1": 446, "symmetry": "B2u (∥ b)", "relative_intensity": 1, "raman_active": false, "kinetic_energy": "O 97%"}, {"frequency_cm-1": 500, "symmetry": "B1g", "relative_intensity": null, "raman_active": true, "kinetic_energy": "O 99%"}, {"frequency_cm-1": 555, "symmetry": "B2u (∥ b)", "relative_intensity": 26, "raman_active": false, "kinetic_energy": "O 89%", "motion": "stretches Sn–O"}, {"frequency_cm-1": 577, "symmetry": "Ag", "relative_intensity": null, "raman_active": true, "kinetic_energy": "O 100%", "motion": "stretches Sn–O"}, {"frequency_cm-1": 598, "symmetry": "B1g", "relative_intensity": null, "raman_active": true, "kinetic_energy": "O 98%", "motion": "stretches Sn–O"}, {"frequency_cm-1": 604, "symmetry": "B3u (∥ a)", "relative_intensity": 1, "raman_active": false, "kinetic_energy": "O 83%, Sn 17%", "motion": "stretches Sn–O"}]}, "structure": {"cell": {"a": 6.088, "b": 10.101, "c": 3.371}, "sites": [["Sr", "4g", 0.0705, 0.3199, 0], ["Sn", "2b", 0, 0, 0.5], ["O", "4g", 0.2133, 0.0499, 0], ["O", "4h", 0.1289, 0.8154, 0.5]], "relaxed_in": "r²SCAN", "starting_structure": "a calculated one from the Alexandria database"}, "ground_state": {"method": "r²SCAN", "program": "dft", "energy_above_hull_meV_per_atom": 36, "magnetic_order": "none"}, "notes_on_the_results": {"notes": ["The Born charges, as means over directions and each element's atoms, are 2.44 for Sr, 3.81 for Sn and −2.17 for O. A line's dipole needn't follow from the mean Born charges, since their principal values run from 2.98 to 4.77 for Sn.", "The remaining notes are on the crystal's structure and ground state.", "The crystal lies 36 meV per atom above another structure of this formula, one from the Materials Project in space group P4_2/ncm."]}, "run_times": {"this_property": ["r²SCAN DFPT Γ-point phonons, permittivity and Born charges with their ground state (14 atoms, 48 k-points, further k-points of its own for the field's response): 49 s on 16 vCPUs (Intel Xeon)."]}}